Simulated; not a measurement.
{"formula": "TaGa2Al", "space_group": "I4/mmm", "property": "Bader charges", "method": {"name": "r²SCAN, with Bader's analysis of the density", "program": "our DFT code", "known_error": "In our tests on over 100 crystals, our DFT code's and VASP's mean charges of an element differed by 0.01 e in the median, and by about 0.3 e at most, in perchlorates, where our DFT code's match a calculation with all the electrons."}, "notes": ["A Bader charge is not an oxidation state: in a salt it's usually smaller, and in an alloy it also counts how the atoms share the space.", "Our own script averages the atoms' charges, and gives any maximum of the density on a bond between two like atoms of a non-metal or metalloid to those atoms.", "Electrons between the atoms, as in an electride, count as an atom's unless the density has a maximum there.", "The values leave out spin–orbit coupling."], "structure": {"cell": {"a": 3.808, "c": 8.53}, "sites": [["Ta", "2a", 0, 0, 0], ["Ga", "4d", 0, 0.5, 0.25], ["Al", "2b", 0, 0, 0.5]], "relaxed_in": "r²SCAN", "starting_structure": "a calculated one from the Open Quantum Materials Database"}, "values": {"mean_charges_e": {"Ta": -0.08, "Ga": -0.39, "Al": 0.87}, "mean_basin_volumes_Å3": {"Ta": 19.1, "Ga": 16.1, "Al": 10.7}}, "ground_state": {"method": "r²SCAN", "program": "our DFT code", "energy_above_hull_meV_per_atom": 66, "magnetic_order": "none"}, "notes_on_the_results": {"notes": ["The remaining notes are on the crystal's structure and ground state.", "The crystal lies 66 meV per atom above another structure of this formula, one from Alexandria in space group I-4m2."]}, "run_times": {"this_property": ["Our DFT code, r²SCAN single point with Bader charges (4 atoms, 3,888 k-points): 25 s on 4 vCPUs (Intel Xeon)."]}}